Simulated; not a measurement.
{"material": "amorphous Tm₂O₃ on monolayer WS₂", "family": "amorphous insulators on monolayer channels", "design": {"channel": "WS2", "host": "Tm", "guest": null, "share": 0.3, "nitrogen": 0}, "what": "band alignment of amorphous Tm₂O₃ and monolayer WS₂, as the mean of 11 stacks", "method": "A stack is periodic, with one perfect trigonal prismatic sheet of 12 formula units between the two faces of a film of the insulator. The film was melted and quenched alone by the learned potential PET-MAD, with every mass set to 25 u, and four hydrogens on each face, which extra anions balance (two H₂O in an oxide). Restraints kept it within 21 Å, the anions apart, and each hydrogen on an anion near its face. That potential, with D3's dispersion, laid the sheet on the film and set the stack's height. Then r²SCAN+rVV10 relaxed its atoms for up to about eight steps at Γ, and r²SCAN at one other k-point lined up the sheet and the film's middle by the potentials at their atoms. The insulator's edges are medians over 4 cells of the glass alone, which PET-MAD quenched and r²SCAN relaxed. They are from PBE0 with 1/ε∞ of exact exchange, in one snapshot of PET-MAD's zero-point and 300 K vibrations. The sheet is cut from the 2H crystal, as r²SCAN+rVV10 relaxes that. Its edges are the free sheet's in HSE06, each moved as spin–orbit coupling moves r²SCAN's. The code is our DFT code, but for the crystal, the spin–orbit shifts and the glass's ε∞, which are VASP's. VASP is version 6.6.1, in our patched build r9 for the channel, and its unpatched build for the permittivity. Stacks and cells of the glass are tested by their structures, with limits of our own, and those that fail are left out of the means. A stack fails if its film flew apart in the melt, if its film is polarised, if it holds a molecule of N₂, or if it partly crystallised. A cell of the glass fails for either of the last two reasons, and also counts as partly crystallised if neighbouring cations' bond-order vectors q₆ overlap by over 0.5 on average. One with a bond between two anions is also run in r²SCAN on 2×2×2 k-points, and fails unless it has a gap of at least 0.5 eV there. Any that fail several tests are counted under only one. The method's own check against measurements was made without these tests. A film counts as polarised if its ions' formal charges, such as −2 for O, add up to a dipole of over 15 e Å, or if its potential varies by over 1 eV with depth. That potential is r²SCAN's at the atoms, less the bulk glass's, averaged over each of six layers 3 Å deep, and without the part that the two surfaces share in the median of this design's films. The optical permittivity is from r²SCAN in VASP.", "check_against_measurements": {"summary": "This method failed its check, against 20 barriers for holes by photoemission on MoS₂ and WS₂ of one or more layers. A change of insulator was 1.31 eV off (root mean square), where 0.5 was allowed and predicting no change gives 1.28. The values were 1.0 eV off, and the worst, one each of TiO₂ and ZnO, 2.5 eV. Three changes of channel on silica were 0.95 eV off, against 0.57. Six conduction edges by internal photoemission were from 0.4 eV too low to 1.4 eV too high. These figures are from before hydrogen was tethered to the anions in the melt. The channel's gap, which the barrier for electrons subtracts, is unchecked, as are the density, the permittivity and the bonds.", "properties": {}}, "known_limit": "Where our DFT code holds a lanthanide's 4f shell in the core, it uses pslibrary's PAW files with an added f projector. That projector was set by agreement with VASP, so a repeat in VASP isn't wholly independent.", "caveats": ["A stack has a gap if r²SCAN gives it over 0.3 eV at its one k-point. The others are averaged in, and the mean is unsound if they are the majority.", "The learned potential treated Tm as Lu. DFT has Tm with its 4f shell in the core, so the edges leave out any 4f levels.", "By our own rule, a cell is partly crystallised if its cations' strongest Bragg peak is over half a perfect crystal's. Glassy ones have 0.15 to 0.4 of it, and some lie between.", "The hybrid's gaps of these glasses can miss those of real films by about 2 eV either way. Silica's is 9.9 eV against a measured 8.9 (Afanas'ev and Stesmans, 2000).", "The quick quench leaves defects in some films, such as molecules of water, or silicon with under four anions."], "caution": "Some of these results are doubtful; see the notes after them.", "percent_of_stacks_with_a_gap": 100.0, "channel_gap_ev": 2.09, "values": {"electron_barrier_ev": 2.773, "hole_barrier_ev": 0.54, "insulator_gap_ev": 5.403, "density_g_cm3": 8.898, "optical_permittivity": 3.731}, "standard_errors_of_sampling": {"electron_barrier_ev": 0.179, "hole_barrier_ev": 0.119, "insulator_gap_ev": 0.145, "density_g_cm3": 0.068, "optical_permittivity": 0.022}, "standard_deviation_between_stacks_ev": 0.329, "with_the_glass_edges_from": {"r2scan": {"electron_barrier_ev": 2.189, "hole_barrier_ev": -0.459}, "hse06": {"electron_barrier_ev": 2.519, "hole_barrier_ev": 0.202}, "dielectric_dependent_pbe0_at_rest": {"electron_barrier_ev": 2.907, "hole_barrier_ev": 0.709}}, "tests_of_the_structures": {"stacks": {"calculated": 16, "passed": 11, "polarised": 1, "partly_crystallised": 4}, "cells_of_the_glass": {"calculated": 6, "passed": 4, "partly_crystallised": 2}}, "estimate_for_four_sheets": {"how": "No such stack was calculated. Four free sheets' edges are placed by the potentials at their outermost sheet's atoms, in the monolayer's line-up. They are from a 6×6 k-mesh, which can widen the gap by about 0.1 eV.", "electron_barrier_ev": 2.808, "hole_barrier_ev": 0.921, "channel_gap_ev": 1.674}, "definitions": "The barrier for holes is the channel's valence edge less the insulator's, and that for electrons is the insulator's conduction edge less the channel's. By our own rule, the glass's valence edge passes over one filled level for every 20 anions, which in oxides usually puts it 0.2 to 0.7 eV under the highest, and with nitrogen can put it further. Its conduction edge passes over up to as many empty levels that are spread over fewer than ten atoms.", "notes_on_the_results": {"caveats": ["The barriers rest on the dipoles of the film's faces, which the potential and the assumed amount of hydrogen set, and the standard errors leave that out. The potential feels no long-range field, and nothing keeps a film unpolarised. So a stack's barriers are for the film's middle, between faces whose own can differ by up to 1 eV in the stacks that count. An insulator that is grown on a sheet may meet it quite differently, and its screening of the sheet's gap isn't included."]}, "run_times": ["r²SCAN and HSE06 on the channel in our DFT code, 2 runs (3 to 12 atoms): 22 to 28 s each on 16 vCPUs (AMD EPYC, Intel Xeon).", "melt, quench and vibrations of the glass with PET-MAD, 6 runs (100 atoms): 1,040 to 2,305 s each on 4 vCPUs (AMD EPYC, Intel Xeon).", "r²SCAN relaxation of the glass in our DFT code, 6 runs (100 atoms): 101 to 878 s each on 16 vCPUs (AMD EPYC, Intel Xeon).", "levels of the glass in our DFT code, once with HSE06 and twice with dielectric-dependent PBE0, 6 runs (100 atoms): 205 to 472 s each on 16 vCPUs (AMD EPYC, Intel Xeon).", "melt and quench of the film with PET-MAD, 16 runs (122 atoms): 722 to 2,474 s each on 4 vCPUs (AMD EPYC, Intel Xeon).", "relaxation of the sheet on the film with PET-MAD and D3, 16 runs (158 atoms): 423 to 664 s each on 4 vCPUs (AMD EPYC).", "r²SCAN+rVV10 relaxation of the stack in our DFT code, 16 runs (158 atoms): 76 to 179 s each on 16 vCPUs (AMD EPYC, Intel Xeon)."]}